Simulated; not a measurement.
{"layers_of": "PF3", "formula": "PF3", "series": "Only the coverage changes.", "face": "NiSi(010)", "about": "Part of a network of reactions for the thermal atomic layer deposition of NiSi on itself. The slab was cut from the crystal at rev-vdW-DF2's lattice (a = 5.156, b = 3.364, c = 5.600 Å), and is 6.7 Å thick, with its lowest 40% of atoms held and Ni and Si outermost. In rev-vdW-DF2 its surface energy is 16% above that of the lowest face that was tried, (111), at chemical potentials midway between those of the film's equilibria with its two neighbouring solids. In rev-vdW-DF2's tests of this slab with Cl, CO and an adatom, a finer k-mesh than the energies' moved an energy of adsorption by up to 0.01 eV (0.9%), a wider cell (where the site was the same) by 0.05 eV (3.9%), and more held layers by 0.03 eV (2.3%), where the percentages are of those energies' mean size. Large adsorbates in the wide cell also shift the top atoms sideways, by up to 0.5 Å, which those tests don't cover. ", "method": "Plane-wave PAW DFT in our DFT code. rev-vdW-DF2 made the structures and vibrations, from starts that learned potentials proposed, and r²SCAN+rVV10, optB88-vdW and RPBE are single points on those structures. optB88-vdW is close kin to rev-vdW-DF2, so their agreement shows little. RPBE has no dispersion, so it binds large fragments too weakly, to the slab and to each other. A star marks what is adsorbed. Energies are electronic, with no zero-point energy unless they say so. PET-MAD ran with D3 dispersion. The slab is Ni40Si40, with its lowest 32 atoms held, in a cell of 1.16 nm² by 22.5 Å, with a dipole correction. Its k-mesh is 2×2 shifted for structures and 3×3 shifted for energies, which are extrapolated from a Gaussian smearing of 0.2 eV. Each energy had a search for lower electronic states. rev-vdW-DF2's also tested for a magnet, and the other methods have spin only where it found one. Each layer is the lowest that was found with every copy whole and touching the slab, and with no atom of the slab over about 1.8 Å from its site. It has to repeat with the cell, so an order that doesn't fit is missed. Copies may not come within bonding distance, of about 1.25 single bonds, except by metal, Si or B atoms, or as bare P. Nothing here tests a layer against breaking up, or against a compound of the film.", "known_errors": ["Against 9 binding energies of H, O and small molecules on Ru, Rh and Ir, derived from measurements, the mean absolute error was 0.33 eV (29% of the mean size) in rev-vdW-DF2, 0.49 (43%) in r²SCAN+rVV10, 0.33 (29%) in optB88-vdW and 0.29 (25%) in RPBE. In rev-vdW-DF2, all of them were too strong. RPBE's error is mostly that of NH₃ and two alkanes, which it binds too weakly or not at all. In rev-vdW-DF2, 7 differences between them of over 0.2 eV (0.61 on average) were 25% off, and 100% had the right sign. So rev-vdW-DF2 missed our pass mark (0.2 eV and 25%, with differences under 50% off and 85% right in sign). Trends between faces are barely tested. No measured case had a halogen, a precursor or a large ligand, or was on Mo or a compound.", "Against the 7 densest layers seen in vacuum on Ru and Rh, the mean absolute error was 0.10 of a layer (17% of the mean size) in rev-vdW-DF2, 0.14 (23%) in r²SCAN+rVV10, 0.10 (17%) in optB88-vdW and 0.08 (14%) in RPBE. Ours end where one more molecule binds by under 30 kT, partly at assumed temperatures, and Cl's and Br's were 56% and 31% too dense in rev-vdW-DF2, though slow sticking may limit the measured ones. Against 2 measured falls of binding with coverage on Ru, the mean absolute error was 0.18 eV (41% of the mean size) in rev-vdW-DF2, 0.15 (34%) in r²SCAN+rVV10, 0.18 (40%) in optB88-vdW and 0.07 (16%) in RPBE. So rev-vdW-DF2 met our pass mark (20% in the layers, and 0.2 eV and 50% in the falls). No measured case was of a large ligand, or on Mo or a compound.", "For 42 random fragments and faces, a search twice as long from another seed differed by 0.010 eV a copy on average over 216 counts (4% of their mean change with coverage), and 0.24 at worst, where no atom of the slab had moved by over 0.8 Å. Where one had, it was 0.037 eV a copy on average over 69 counts (11% of their mean change with coverage), and 0.23 at worst.", "In 54 random cases with no spin in the narrower cells, VASP's r²SCAN+rVV10 gave the changes in a copy's mean energy with coverage within 0.011 eV of this program's on average (2.4% of their mean size), and 0.05 eV at worst."], "search": "At each count the learned potential PET-MAD began 80 to 96 relaxations, of ordered and random arrangements and of changes to the lowest. Another learned potential also ranked the lowest, with short anneals. DFT relaxed up to 5 of each count, and a lower one may exist.", "reaction": "PF3(g) → PF3*", "how_to_read": "A further copy's energy is the mean for those added since the row before. Structures have z from the clean slab's highest atom. Only the last listed copy vibrates, with everything else still, and it needn't be a typical one.", "clean_face_in_rev-vdW-DF2": {"sides_Å": [[11.2, 0.0], [-5.6, 10.31]], "repeats_of_its_smallest_cell": 4, "work_function_eV": 5.01, "highest_atoms_Å": "Si 0.46 4.22 -1.63; Si 6.07 4.22 -1.63; Si 0.46 9.38 -1.63; Si 6.07 9.37 -1.63; Si 2.33 1.64 -1.63; Si 7.93 1.64 -1.63; Si 2.33 6.80 -1.62; Si -3.27 6.80 -1.63; Ni 4.52 2.54 -1.64; Ni -1.08 2.54 -1.64; Ni 4.52 7.70 -1.64; Ni -1.08 7.70 -1.64; Ni 3.88 5.13 -1.64; Ni -1.72 5.12 -1.64; Ni 3.88 10.28 -1.64; Ni -1.72 10.28 -1.65; Si 5.20 0.91 -0.01; Si -0.39 0.91 -0.01; Si 5.21 6.07 -0.01; Si -0.39 6.07 -0.01; Si 3.19 3.49 0.00; Si 8.79 3.49 0.00; Si 3.19 8.65 0.00; Si -2.41 8.65 0.00; Ni 1.06 2.65 -0.09; Ni 6.66 2.65 -0.09; Ni 1.06 7.81 -0.09; Ni 6.66 7.81 -0.09; Ni 1.74 0.07 -0.09; Ni 7.34 0.07 -0.09; Ni 1.74 5.23 -0.09; Ni 7.34 5.23 -0.09"}, "layers": [{"copies": 1, "per_nm²": 0.9, "each_further_copy_eV": {"rev-vdW-DF2": -1.04, "r²SCAN+rVV10": -1.32, "optB88-vdW": -1.04, "RPBE": -0.49, "range": "0.83 eV, 85% of their mean size (0.28 eV without RPBE)", "signs": "agree"}, "in_rev-vdW-DF2": {"copies_by_their_bonds": {"P to 1 Ni": 1}, "bonds_to_the_slab_Å": {"P–Ni": "2.12"}, "mean_bader_charge_e": -0.07, "work_function_eV": 5.13, "largest_move_of_a_slab_atom_Å": 0.26, "the_last_copy's_wavenumbers_cm-1": "22 37 46 166 169 180 337 345 476 795 814 815", "structure_Å": "F 7.25 9.18 3.02; P 6.37 8.12 2.23; F 6.58 6.91 3.22; F 4.95 8.58 2.77"}}, {"copies": 2, "per_nm²": 1.7, "each_further_copy_eV": {"rev-vdW-DF2": -1.07, "r²SCAN+rVV10": -1.37, "optB88-vdW": -1.08, "RPBE": -0.48, "range": "0.89 eV, 89% of their mean size (0.30 eV without RPBE)", "signs": "agree"}, "mean_of_all_copies_eV": {"rev-vdW-DF2": -1.06, "r²SCAN+rVV10": -1.34, "optB88-vdW": -1.06, "RPBE": -0.49}, "in_rev-vdW-DF2": {"copies_by_their_bonds": {"P to 1 Ni": 2}, "bonds_to_the_slab_Å": {"P–Ni": "2.12"}, "to_the_nearest_other_copy_Å": "3.09", "mean_bader_charge_e": -0.06, "work_function_eV": 5.2, "largest_move_of_a_slab_atom_Å": 0.28, "the_last_copy's_wavenumbers_cm-1": "29 40 46 167 169 180 336 345 475 785 817 818", "structure_Å": "F 1.07 6.62 3.01; P 2.02 5.63 2.22; F 1.94 4.43 3.25; F 3.40 6.23 2.70; F 7.24 4.03 3.03; P 6.35 3.00 2.22; F 6.45 1.80 3.24; F 4.93 3.55 2.68"}}, {"copies": 3, "per_nm²": 2.6, "each_further_copy_eV": {"rev-vdW-DF2": -1.1, "r²SCAN+rVV10": -1.39, "optB88-vdW": -1.11, "RPBE": -0.48, "range": "0.91 eV, 89% of their mean size (0.29 eV without RPBE)", "signs": "agree"}, "mean_of_all_copies_eV": {"rev-vdW-DF2": -1.07, "r²SCAN+rVV10": -1.36, "optB88-vdW": -1.08, "RPBE": -0.48}, "in_rev-vdW-DF2": {"copies_by_their_bonds": {"P to 1 Ni": 3}, "bonds_to_the_slab_Å": {"P–Ni": "2.12"}, "to_the_nearest_other_copy_Å": "3.02 to 3.03", "mean_bader_charge_e": -0.05, "work_function_eV": 5.25, "largest_move_of_a_slab_atom_Å": 0.3, "the_last_copy's_wavenumbers_cm-1": "39 46 54 168 169 180 337 345 475 787 818 821", "structure_Å": "F 0.78 1.83 3.25; P 0.77 3.04 2.23; F -0.60 3.68 2.69; F 1.73 3.99 3.04; F 7.34 9.09 3.05; P 6.37 8.16 2.23; F 6.36 6.94 3.23; F 5.00 8.82 2.68; F 9.04 1.10 2.63; P 7.63 0.49 2.21; F 6.72 1.51 3.01; F 7.58 -0.69 3.26"}}, {"copies": 4, "per_nm²": 3.5, "each_further_copy_eV": {"rev-vdW-DF2": -0.93, "r²SCAN+rVV10": -1.44, "optB88-vdW": -0.96, "RPBE": -0.02, "range": "1.42 eV, 170% of their mean size (0.51 eV without RPBE)", "signs": "too near zero to tell"}, "mean_of_all_copies_eV": {"rev-vdW-DF2": -1.04, "r²SCAN+rVV10": -1.38, "optB88-vdW": -1.05, "RPBE": -0.37}, "in_rev-vdW-DF2": {"copies_by_their_bonds": {"P to 1 Ni": 3, "F to 1 Ni; P to 2 Si": 1}, "bonds_to_the_slab_Å": {"F–Ni": "2.05", "P–Ni": "2.11 to 2.12", "P–Si": "2.33"}, "to_the_nearest_other_copy_Å": "2.85 to 3.04", "mean_bader_charge_e": -0.31, "work_function_eV": 5.4, "largest_move_of_a_slab_atom_Å": 0.37, "the_last_copy_is_bonded": "P to 1 Ni", "the_last_copy's_wavenumbers_cm-1": "37 49 55 172 175 183 336 347 476 790 819 824", "structure_Å": "F 4.15 7.56 3.19; P 4.10 7.34 1.62; F 2.79 6.29 1.84; F 5.65 8.39 1.61; F -0.49 3.75 2.67; P 0.83 2.98 2.24; F 0.68 1.74 3.21; F 1.86 3.79 3.10; F 9.03 6.26 2.72; P 7.75 5.47 2.25; F 7.93 4.18 3.14; F 6.69 6.19 3.17; F 8.89 1.15 2.62; P 7.50 0.50 2.22; F 7.51 -0.68 3.27; F 6.55 1.47 3.02"}}, {"copies": 5, "per_nm²": 4.3, "mean_of_all_copies_eV": {"rev-vdW-DF2": -1.0, "r²SCAN+rVV10": -1.33, "optB88-vdW": -1.03, "RPBE": -0.33}, "in_rev-vdW-DF2": {"copies_by_their_bonds": {"P to 1 Ni": 4, "F to 1 Ni; P to 2 Si": 1}, "bonds_to_the_slab_Å": {"F–Ni": "2.14", "P–Ni": "2.09 to 2.12", "P–Si": "2.32 to 2.34"}, "to_the_nearest_other_copy_Å": "2.79 to 2.88", "mean_bader_charge_e": -0.25, "work_function_eV": 5.4, "largest_move_of_a_slab_atom_Å": 1.24, "the_last_copy_is_bonded": "P to 1 Ni", "the_last_copy's_wavenumbers_cm-1": "57 58 74 173 180 183 337 351 476 775 807 828", "structure_Å": "F 6.15 7.00 3.22; P 6.56 8.17 2.24; F 5.46 9.22 2.68; F 7.77 8.73 3.09; F 4.01 2.21 3.11; P 3.99 2.13 1.52; F 2.68 0.99 1.66; F 5.45 3.23 1.59; F -0.60 4.07 3.43; P -0.16 2.82 2.58; F 0.99 2.30 3.52; F -1.29 1.82 3.06; F 8.31 -0.68 3.20; P 7.23 0.07 2.32; F 7.15 1.40 3.15; F 5.95 -0.63 2.93; F 2.40 4.79 3.25; P 2.04 5.87 2.15; F 1.06 6.74 3.04; F 3.34 6.76 2.34"}}, {"copies": 6, "per_nm²": 5.2, "mean_of_all_copies_eV": {"rev-vdW-DF2": -0.94, "r²SCAN+rVV10": -1.28, "optB88-vdW": -0.97, "RPBE": -0.19}, "in_rev-vdW-DF2": {"copies_by_their_bonds": {"P to 1 Ni": 5, "F to 1 Ni (×2); P to 2 Si": 1}, "bonds_to_the_slab_Å": {"F–Ni": "2.15 to 2.19", "P–Ni": "2.10 to 2.15", "P–Si": "2.32 to 2.33"}, "to_the_nearest_other_copy_Å": "2.58 to 2.81", "mean_bader_charge_e": -0.21, "work_function_eV": 5.39, "largest_move_of_a_slab_atom_Å": 1.43, "the_last_copy_is_bonded": "P to 1 Ni", "the_last_copy's_wavenumbers_cm-1": "56 64 71 164 170 174 338 352 475 800 818 834", "structure_Å": "F 4.00 2.13 3.09; P 3.99 2.09 1.50; F 2.64 1.00 1.62; F 5.45 3.15 1.60; F 5.65 7.82 3.34; P 6.38 8.62 2.19; F 5.45 9.90 2.29; F 7.59 9.12 3.04; F -0.42 4.12 3.58; P -0.17 2.88 2.64; F 1.04 2.25 3.43; F -1.30 1.93 3.20; F 8.39 6.25 3.10; P 7.55 5.19 2.29; F 6.19 5.31 3.07; F 8.07 3.90 3.04; F 2.53 4.72 3.22; P 2.12 5.81 2.15; F 1.11 6.62 3.05; F 3.39 6.74 2.35; F 5.97 -0.79 2.89; P 7.23 -0.02 2.31; F 8.34 -0.75 3.16; F 7.08 1.28 3.19"}}, {"copies": 7, "per_nm²": 6.1, "mean_of_all_copies_eV": {"rev-vdW-DF2": -0.76, "r²SCAN+rVV10": -1.12, "optB88-vdW": -0.8, "RPBE": 0.12}, "in_rev-vdW-DF2": {"copies_by_their_bonds": {"P to 1 Ni": 6, "F to 1 Ni; P to 2 Si": 1}, "bonds_to_the_slab_Å": {"F–Ni": "2.05", "P–Ni": "2.13 to 2.18", "P–Si": "2.31 to 2.34"}, "to_the_nearest_other_copy_Å": "2.46 to 2.60", "mean_bader_charge_e": -0.2, "work_function_eV": 5.36, "largest_move_of_a_slab_atom_Å": 0.34, "the_last_copy_is_bonded": "P to 1 Ni", "the_last_copy's_wavenumbers_cm-1": "78 113 155 164 177 194 344 381 482 791 831 837", "structure_Å": "F 2.51 6.42 3.19; P 1.91 5.19 2.39; F 2.62 4.05 3.21; F 0.54 5.14 3.16; F -1.32 2.12 3.16; P -1.45 2.06 1.58; F -2.78 1.02 1.78; F 0.06 3.12 1.59; F 1.78 9.26 3.02; P 0.69 8.53 2.15; F 0.05 7.70 3.32; F -0.41 9.66 2.13; F 7.43 3.20 3.23; P 6.20 2.81 2.32; F 5.76 1.60 3.21; F 5.19 3.89 2.88; F 6.56 8.52 3.44; P 5.68 8.16 2.17; F 4.61 9.31 2.40; F 4.87 6.99 2.85; F 8.86 7.19 2.29; P 8.12 5.78 2.14; F 7.24 5.89 3.44; F 9.29 4.93 2.76; F 1.22 1.22 3.16; P 2.28 0.62 2.17; F 2.98 -0.33 3.21; F 3.36 1.77 2.26"}}, {"copies": 8, "per_nm²": 6.9, "mean_of_all_copies_eV": {"rev-vdW-DF2": -0.35, "r²SCAN+rVV10": -0.73, "optB88-vdW": -0.4, "RPBE": 0.62}, "in_rev-vdW-DF2": {"copies_by_their_bonds": {"P to 1 Ni": 5, "P to 1 Ni and 1 Si": 1, "F to 1 Si; P to 1 Ni": 1, "F to 1 Ni; P to 2 Si": 1}, "bonds_to_the_slab_Å": {"F–Ni": "2.01", "F–Si": "1.97", "P–Ni": "2.11 to 2.43", "P–Si": "2.32 to 2.48"}, "to_the_nearest_other_copy_Å": "2.39 to 2.44", "mean_bader_charge_e": -0.22, "work_function_eV": 5.58, "largest_move_of_a_slab_atom_Å": 1.51, "the_last_copy_is_bonded": "F to 1 Ni; P to 2 Si", "the_last_copy's_wavenumbers_cm-1": "97 147 163 197 225 244 370 403 428 468 652 815", "structure_Å": "F 3.21 11.04 3.90; P 2.45 10.42 2.68; F 2.50 8.93 3.15; F 0.98 10.68 3.21; F 1.30 6.51 3.06; P 2.28 5.81 2.06; F 3.11 5.01 3.13; F 3.34 6.99 1.89; F 2.57 2.12 2.84; P 2.05 0.68 2.52; F 3.16 -0.06 3.36; F 0.91 0.68 3.60; F 7.75 5.54 3.87; P 7.31 4.73 2.59; F 7.77 3.32 3.15; F 5.78 4.63 3.00; F -1.15 4.79 2.55; P -0.39 3.51 1.84; F 0.85 3.82 2.87; F -0.92 2.37 2.80; F 5.15 2.34 3.26; P 5.40 2.26 1.71; F 4.55 0.93 1.52; F 4.07 3.31 1.39; F 7.10 8.47 3.38; P 6.03 8.10 2.28; F 5.37 6.99 3.19; F 4.97 9.23 2.60; F -0.97 8.01 3.16; P -1.24 7.72 1.62; F 0.28 8.69 1.37; F -2.61 6.90 2.05"}}], "denser_layers": "With 9 copies PET-MAD's relaxations left no such layer: two copies came within bonding distance (15 starts); a copy broke up (13 starts); a copy rose out of contact with the slab (4 starts). DFT didn't try that count. Beyond 7 in the cell further copies are unbound against PF3(g) in every method, so those rows are forced packings. A real layer may saturate well before that, or take up more by rebuilding the face further.", "lower_structures": ["In rev-vdW-DF2, with 8 in the cell, a start in which one of the slab's atoms left its site ended 2.06 eV a cell lower, so that layer is at best metastable."], "whether_the_methods_agree_on_further_copies": {"margin_eV": 0.05, "on_each_member's_sign": {"agree": 3, "disagree": 0, "too_close_to_tell": 1}, "on_each_pair's_order": {"agree": 0, "disagree": 2, "too_close_to_tell": 4}}, "doubts": ["Some of these results are doubtful; see the notes after them."], "notes_on_the_results": {"doubts": ["With 5, 6, 8 in the cell, atoms of the slab move by up to 1.5 Å, which the listed structures don't show. So those energies include a lifting of atoms or a rebuilding of the face, which wasn't searched for itself. They can lie several eV a cell above the lowest, so no further copy's energy is listed between such a row and the next."]}, "run_times": ["a search for a fragment's layers with the learned potential PET-MAD (128 atoms): 4,512 s on 16 vCPUs (AMD EPYC).", "anneals by molecular dynamics, and relaxations with a learned potential, and not DFT, 8 runs (84 to 112 atoms): 108 to 168 s each on one shared H100.", "relaxations with a learned potential, and not DFT, 8 runs (84 to 112 atoms): 1 to 2 s each on one shared H100.", "rev-vdW-DF2 relaxation of a slab in our DFT code, 34 runs (80 to 112 atoms): 40 to 683 s each on 16 vCPUs (AMD EPYC, Intel Xeon).", "rev-vdW-DF2 single point on a slab in our DFT code, with a search for lower electronic states, 10 runs (80 to 112 atoms): 25 to 730 s each on 16 vCPUs (AMD EPYC, Intel Xeon).", "r²SCAN+rVV10 single point on a slab in our DFT code, with a search for lower electronic states, 9 runs (80 to 112 atoms): 144 to 467 s each on 16 vCPUs (AMD EPYC, Intel Xeon).", "optB88-vdW single point on a slab in our DFT code, with a search for lower electronic states, 9 runs (80 to 112 atoms): 36 to 94 s each on 16 vCPUs (AMD EPYC, Intel Xeon).", "RPBE single point on a slab in our DFT code, with a search for lower electronic states, 9 runs (80 to 112 atoms): 28 to 249 s each on 16 vCPUs (AMD EPYC, Intel Xeon).", "rev-vdW-DF2 force constants of an adsorbate by finite differences in our DFT code, 8 runs (84 to 112 atoms): 305 to 996 s each on 16 vCPUs (AMD EPYC, Intel Xeon)."]}